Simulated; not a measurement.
{"fragment": "CH3O", "formula": "CH3O", "covered_by": "cymene*, 1 in the cell, or 0.6 a nm²", "abbreviations": {"cymene": "p-cymene, C10H14"}, "face": "Ru(10-15)", "about": "Part of a network of reactions for the thermal atomic layer deposition of Ru on itself. The slab was cut from the crystal at rev-vdW-DF2's lattice (a = 2.711, c = 4.276 Å), and is 7.2 Å thick, with its lowest 50% of atoms held. It has narrow (0001) terraces, between steps of both close-packed sorts. In rev-vdW-DF2's tests of this slab with Cl, CO and an adatom, a finer k-mesh than the energies' moved an energy of adsorption by up to 0.01 eV (0.6%), a wider cell (where the site was the same) by 0.01 eV (0.6%), and more held layers by 0.13 eV (7.0%), where the percentages are of those energies' mean size.", "method": "Plane-wave PAW DFT in our DFT code. rev-vdW-DF2 made the structures and vibrations, from starts that learned potentials proposed, and r²SCAN+rVV10, optB88-vdW and RPBE are single points on those structures. optB88-vdW is close kin to rev-vdW-DF2, so their agreement shows little. RPBE has no dispersion, so it binds large fragments too weakly, to the slab and to each other. A star marks what is adsorbed. Energies are electronic, with no zero-point energy unless they say so. PET-MAD ran with D3 dispersion. The slab is Ru100, with its lowest 50 atoms held, in a cell of 1.69 nm² by 25 Å, with a dipole correction. Its k-mesh is 2×2 shifted for structures and 2×2 shifted for energies, which are extrapolated from a Gaussian smearing of 0.2 eV. Each energy had a search for lower electronic states. rev-vdW-DF2's also tested for a magnet, and the other methods have spin only where it found one. In a bond or a structure the slab's atoms are marked (s) and the layer's (l), and z is from the slab's highest atom under the layer alone. Atoms count as bonded within 1.22 times the sum of their covalent radii plus 0.1 Å, and hollows of different stacking aren't told apart. Wavenumbers are with the slab held still, so by the reduced mass the stretch of a bond to one of its atoms is too low, by up to about half where that atom is much the lighter. The layer is held still too, so the stretch of a heavy atom's bond to one of its light atoms can be several times too low. The layer's copies are spectators, and whatever the equation names is added to them. Every structure has that same count, which stay whole on the slab but are arranged anew, and its energy is taken against the layer alone, as its own search arranged it, which needn't be the lowest way. What is added can squeeze the spectators into the rest of a small cell, which can cost more than on a wide face at this coverage. Only a metal atom that is added, bare or in a complex, may bond to spectators, and not if one of its ligands is their like. Any other bond to one counts as another species, and so as another step. Whether such a layer would form, or last at a process's temperature, isn't tested here.", "the_layer_alone_in_rev-vdW-DF2": {"copies_by_their_bonds": {"C to 1 Ru (×5); H to 1 Ru": 1}}, "known_errors": ["Against 9 binding energies of H, O and small molecules on Ru, Rh and Ir, derived from measurements, the mean absolute error was 0.33 eV (29% of the mean size) in rev-vdW-DF2, 0.49 (43%) in r²SCAN+rVV10, 0.33 (29%) in optB88-vdW and 0.29 (25%) in RPBE. In rev-vdW-DF2, all of them were too strong. RPBE's error is mostly that of NH₃ and two alkanes, which it binds too weakly or not at all. In rev-vdW-DF2, 7 differences between them of over 0.2 eV (0.61 on average) were 25% off, and 100% had the right sign. So rev-vdW-DF2 missed our pass mark (0.2 eV and 25%, with differences under 50% off and 85% right in sign). Trends between faces are barely tested. No measured case had a halogen, a precursor or a large ligand, or was on Mo or a compound.", "That check is of clean faces. Among spectators only two values were checked, water's binding among O on Ru and CO's barrier to burning among O on Rh (with 0.44 of a layer, against the measured 0.5), and the mean absolute error was 0.18 eV (20% of the mean size) in rev-vdW-DF2, 0.33 (37%) in r²SCAN+rVV10, 0.18 (21%) in optB88-vdW and 0.27 (30%) in RPBE. These are too few for a pass.", "A lower arrangement may exist. A fragment that is no step's reactant has seldom had such a start.", "Of 161 random states and tops on covered faces, a search twice as long from another seed found one lower by over 0.1 eV for 29 (18%), by 1.12 eV at most, and only a higher one for 25. It found one for 1 of the 2 that had none.", "In 14 random cases with no spin in the narrower cells, VASP's r²SCAN+rVV10 gave the saddles' heights over their two ends within 0.008 eV of this program's on average (1.0% of their mean size), and 0.04 eV at worst."], "search": "The learned potential PET-MAD relaxed 66 starts, and then 32 changes to the lowest. Some were set aside, as it bonded to a spectator (1 start); it broke up (1 start). Another learned potential relaxed the lowest again. DFT relaxed 4 of the proposed structures.", "reaction": "CH4(g) + H2O(g) → CH3O* + 1.5 H2(g)", "its_energy_eV": {"covered": {"rev-vdW-DF2": -0.06, "r²SCAN+rVV10": -0.07, "optB88-vdW": -0.15, "RPBE": 0.71, "range": "0.86 eV, 347% of their mean size (0.09 eV without RPBE)", "signs": "differ, but only by RPBE's"}, "clean": {"rev-vdW-DF2": -0.03, "r²SCAN+rVV10": -0.05, "optB88-vdW": -0.11, "RPBE": 0.65}}, "rise_from_the_clean_face_eV": {"rev-vdW-DF2": -0.03, "r²SCAN+rVV10": -0.03, "optB88-vdW": -0.04, "RPBE": 0.06, "range": "0.10 eV, of values near zero (0.01 eV without RPBE)", "signs": "differ, but only by RPBE's"}, "in_rev-vdW-DF2": {"bonded": "O to 2 Ru", "bonded_on_the_clean_face": "O to 2 Ru", "bonds_to_the_slab_Å": {"O5–Ru(s)": [2.09, 2.1]}, "own_bonds_Å": {"C1–H2": 1.1, "C1–H3": 1.1, "C1–H4": 1.1, "C1–O5": 1.43}, "bader_charge_e": -0.51, "bader_charges_e": {"C1": 0.48, "H2": 0.01, "H3": -0.0, "H4": 0.02, "O5": -1.03}, "work_function_eV": {"the_layer_alone": 4.07, "with_it": 4.04}, "wavenumbers_cm-1": "76 112 132 194 295 353 988 1113 1128 1401 1420 1424 2876 2944 2964", "to_the_nearest_spectators_Å": ["O5–H(l) 2.69"], "structure_Å": "C1 0.00 0.00 2.28; H2 -0.44 0.79 2.91; H3 0.43 -0.78 2.93; H4 -0.80 -0.45 1.66; O5 1.03 0.56 1.47; Ru(s) 0.77 1.91 -0.11; Ru(s) 2.01 -0.39 -0.12; H(l) 3.26 -0.55 2.50"}, "notes": ["Some of the clean face's values are from a cell of another width."], "run_times": ["a search for a fragment's layers with the learned potential PET-MAD (220 atoms): 4,286 s on 16 vCPUs (AMD EPYC).", "anneals by molecular dynamics, and relaxations with a learned potential, and not DFT (124 atoms): 98 s on one shared H100.", "relaxations with a learned potential, and not DFT, 2 runs (124 to 129 atoms): 2 s each on one shared H100.", "rev-vdW-DF2 relaxation of a slab in our DFT code, 10 runs (124 to 129 atoms): 366 to 1,205 s each on 16 vCPUs (AMD EPYC, Intel Xeon).", "rev-vdW-DF2 single point on a slab in our DFT code, with a search for lower electronic states, 3 runs (124 to 129 atoms): 75 to 1,983 s each on 16 vCPUs (AMD EPYC, Intel Xeon).", "a search for a fragment's poses with the learned potential PET-MAD (105 atoms): 179 s on 16 vCPUs (AMD EPYC).", "a search for a fragment's poses among spectators with the learned potential PET-MAD (129 atoms): 389 s on 16 vCPUs (Intel Xeon).", "r²SCAN+rVV10 single point on a slab in our DFT code, with a search for lower electronic states, 2 runs (124 to 129 atoms): 337 to 368 s each on 16 vCPUs (AMD EPYC).", "optB88-vdW single point on a slab in our DFT code, with a search for lower electronic states, 2 runs (124 to 129 atoms): 65 to 84 s each on 16 vCPUs (AMD EPYC).", "RPBE single point on a slab in our DFT code, with a search for lower electronic states, 2 runs (124 to 129 atoms): 91 to 129 s each on 16 vCPUs (AMD EPYC, Intel Xeon).", "rev-vdW-DF2 force constants of an adsorbate by finite differences in our DFT code (129 atoms): 1,340 s on 16 vCPUs (AMD EPYC)."]}